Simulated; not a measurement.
{"formula": "MgHg2S3", "space_group": "Cmc2_1", "property": "point defect", "of": {"defect": "S on Hg's site"}, "method": {"name": "r²SCAN+rVV10 supercell at one k-point, searched from several starting structures in PBEsol, corrected for its size, and set against HSE06's band edges", "program": "VASP 6.6.1, with our DFT code for the band edges and the permittivity, and pydefect 0.10.1 for the correction"}, "notes": ["Charges from +4 to −2 were calculated, in a supercell of 48 atoms whose images lie 9.8 Å apart. There, at one mean-value k-point, away from Γ, VASP relaxed 25 defect structures with PBEsol, and then, with r²SCAN+rVV10, the best at each charge that the defect held. A relaxation stops, often at its first step in the second functional, once it is predicted to gain under 4 meV more in the first or 8 meV in the second, and that gain is counted. One that runs out of steps may have up to 50 meV left. The size correction (after Kumagai and Oba) uses a static permittivity of 12.3 to 14.3 by axis.", "The remaining notes are on the crystal's structure and ground state.", "Without spin–orbit coupling, a narrow gap in r²SCAN+rVV10 of a compound of Sb, Te, Hg or Tl can be too wide as well as too narrow."], "caution": "Some of these results are doubtful; see the notes after them.", "values": {"host_band_gap_eV": 1.75, "stable_charges": [2, 1, 0, -2], "further_charges_may_be_stable": true, "transition_levels": [{"charges": "+2/+1", "above_valence_band_eV": 0.63, "below_conduction_band_eV": 1.12}, {"charges": "+1/0", "above_valence_band_eV": 0.69, "below_conduction_band_eV": 1.07}, {"charges": "0/-2", "above_valence_band_eV": 1.27, "below_conduction_band_eV": 0.49}], "formation_energy_with_fermi_level_at_valence_band_top_eV": {"+3": 0.75, "+2": 0.52, "+1": 1.14, "0": 1.83, "-1": 3.18, "-2": 4.36}, "formation_energy_with_fermi_level_in_mid_gap_eV": 1.83, "growth_for_these_energies": {"favours_the_defect": "most", "chemical_potentials_from_elements_at_0_K_eV": {"S": -0.01, "Hg": -0.47}, "in_equilibrium_with": ["the phases into which the crystal would decompose, in its place", "solid HgS from the Materials Project", "solid MgS from the Materials Project", "solid MgS₂ (structure by analogy)"]}, "opposite_growth": {"chemical_potentials_from_elements_at_0_K_eV": {"S": -0.48, "Hg": 0.0}, "in_equilibrium_with": ["the phases into which the crystal would decompose, in its place", "elemental Hg", "solid HgS from the Materials Project"], "adds_to_formation_energy_eV": 0.94}, "unpaired_electrons": {"+2": 0, "+1": 1, "0": 0, "-2": 0}, "capture_of_a_carrier": {"charge_before": 1, "captures": "electron", "zero_phonon_line_eV": 1.07, "relaxation_energy_eV": 0.69, "mean_phonon_energy_meV": 22, "huang_rhys_factor": 31.8, "classical_barrier_to_nonradiative_capture_eV": 0.05, "emission_peak_if_radiative_eV": null, "emission_width_at_300_K_eV": null}}, "structure": {"cell": {"a": 12.297, "b": 7.113, "c": 6.719}, "sites": [["Mg", "4a", 0, 0.1656, 0], ["Hg", "8b", 0.1652, 0.3282, 0.4989], ["S", "4a", 0, 0.1514, 0.3625], ["S", "8b", 0.1608, 0.3306, 0.8799]], "relaxed_in": "r²SCAN+rVV10", "starting_structure": "a calculated one from the Alexandria database"}, "ground_state": {"method": "r²SCAN+rVV10", "program": "our DFT code", "energy_above_hull_meV_per_atom": 53, "magnetic_order": "none"}, "notes_on_the_results": {"notes": ["Aligned by the mean electrostatic potential, HSE06's valence-band top lies 0.37 eV below r²SCAN+rVV10's, and its conduction-band bottom 0.25 eV above r²SCAN+rVV10's, whose gap is 1.13 eV with the supercell's settings. These values leave out spin–orbit coupling, which narrows the ground state's gap by 0.03 eV. Unless it is said below, a deep level stays put while those edges move, so its depth changes by that edge's shift.", "The level (0/−2) takes more than one electron at once, but there the charge −1 lies 0.08 eV higher, so near that a negative U isn't shown.", "At a charge of +2, it has 3 S at 2.01 to 2.18 Å, where Hg had 4 S at 2.56 Å (of which 1 S is now 2.99 Å away), and lies 0.3 Å off the site, and one S atom has moved 0.7 Å towards the defect's site. At a charge of +1, with one unpaired electron and 59% of the atoms' spin on two S, it has 2 S at 2.05 to 2.15 Å, where Hg had 4 S at 2.56 Å (of which 2 S are now 2.82 to 2.95 Å away), and lies 0.5 Å off the site. At a charge of 0, it has 3 S at 2.16 to 2.65 Å, where Hg had 4 S at 2.56 Å (of which 1 S is now 3.31 Å away), and lies 0.9 Å off the site. At a charge of −2, it has 1 S at 2.15 Å and 2 Mg at 2.49 Å, where Hg had 4 S at 2.56 Å (of which 3 S are now 2.95 to 3.63 Å away), and lies 1.9 Å off the site, and one S atom has moved 1.1 Å away from the defect's site.", "These energies put the crystal 53 meV per atom above its competing phases of other formulas, so it is taken as level with them, which narrows the chemical potentials' range or fixes them.", "At a charge of +1 the defect can capture an electron from the conduction-band bottom, which frees 1.07 eV. The atoms then move, by 8.4 amu^½ Å in mass-weighted distance, and give 0.69 eV to phonons, so the emission peaks at 0.38 eV. Of that relaxation, 0.15 eV is the correction for the cell's size, mostly for the ions' polarisation beyond it. The motion and its forces are only those within the cell. By the forces that set off that motion, the phonons' mean energy is 22 meV, and so the Huang–Rhys factor is 32. That makes the band 0.29 eV wide at half its height in the cold, and 0.46 eV at 300 K. The two states' parabolas cross 0.05 eV up, which is the classical barrier to capture without light. Any error in HSE06's gap passes into these energies. Stiff modes rule the phonons' mean energy, so the Huang–Rhys factor is a lower bound. By these energies so much of what the capture frees goes to phonons that it would hardly give light, so its peak and width are only for information. In our tests in GaN, this method's emission peaks were 0.15 to 0.9 eV too low.", "With the Fermi level at the valence-band top, the formation energy is 1.85 eV at a charge of +4. By these runs that charge is never stable, and in a larger cell the defect may not keep it.", "No growth is in equilibrium with so unstable a crystal. Its own atoms' chemical potentials are on average 0.05 eV higher than those that are used, and one element's may be many times that, which would shift the formation energies, but not the levels.", "The charge +1 is stable by only 0.03 eV, which is within this method's error, so it may not be stable at all. Only the nearest neighbours are listed, so longer bonds may be left out."], "on_the_method": {"known_error": "This sort of defect wasn't checked systematically, but donors' levels deeper than 0.1 eV were 0.4 eV from measured ones on average, and anion vacancies' 0.6 eV; formation energies were 0.5 eV off for Schottky and Frenkel pairs, nearly all in halides, and a like calculation of neutral oxygen vacancies was 0.8 eV off."}}, "run_times": {"this_property": ["Our DFT code, r²SCAN single point, 2 runs (12 atoms): 12 s (36 k-points) and 14 s (128 k-points) on 4 vCPUs (AMD EPYC).", "Our DFT code, r²SCAN single point with band energies, 2 runs (12 atoms, 36 k-points): 11 s (bands at 4 k-points) and 29 s (bands at 57 k-points) on 4 vCPUs (AMD EPYC).", "Our DFT code, HSE06 single point (12 atoms, 64 k-points): 79 s on 16 vCPUs (AMD EPYC).", "Our DFT code, r²SCAN single point with band energies (12 atoms, 64 k-points, bands at 4 k-points): 18 s on 4 vCPUs (AMD EPYC).", "Our DFT code, r²SCAN DFPT Γ-point phonons, permittivity and Born charges with their ground state (12 atoms, 96 k-points, 288-point k-mesh for the density and further k-points of its own for the field's response): 2.7 min on 16 vCPUs (AMD EPYC).", "pydefect, finite-size charge corrections, 27 runs: 2 to 3 s each on 4 vCPUs (AMD EPYC), summing to 63 s.", "Its runs, timed or not, include those on the perfect crystal, and any on an element, but not those behind its hull of competing phases."]}}